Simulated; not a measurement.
{"formula": "AgCuF3", "space_group": "P-1", "property": "refractive index and optical absorption", "method": {"name": "r²SCAN by independent particles, moved to HSE06's gap, without excitons, local fields, phonons or spin–orbit coupling", "program": "dft", "known_error": "We have no test on magnets, and in our tests on 54 other crystals with direct gaps over 1.2 eV, it missed the refractive index measured below the gap by 3% on average."}, "notes": ["The onsets share the error of HSE06's gap. In our tests on 44 magnetic insulators of 3d metals, HSE06 missed the measured gap, mostly an edge of absorption, by 0.7 eV on average, and was usually too wide.", "The remaining notes are on the crystal's structure and ground state.", "r²SCAN can choose the wrong magnetic order, or give one to a crystal that really has none."], "caution": "Some of these results are doubtful; see the notes after them.", "values": {"refractive_index_at_long_wavelengths": 1.78, "electronic_permittivity": 3.18, "refractive_index_at_589_nm": 1.85, "refractive_index_at_589_nm_by_polarisation": {"at 47° from b": 1.81, "at 48° from a": 1.85, "at 39° from c": 1.89}, "birefringence_at_long_wavelengths": 0.048, "birefringence_at_589_nm": 0.077, "abbe_number": 14, "onset_of_direct_absorption_at_1_per_μm_eV": 3.78, "onset_above_band_gap_eV": 0.0, "onset_of_direct_absorption_at_10_per_μm_eV": 3.78, "direct_absorption_at_589_nm_per_μm": 0, "efficiency_of_an_ideal_solar_cell_0.5_μm_thick_by_direct_absorption_percent": 0.3}, "structure": {"cell": {"a": 5.555, "b": 5.553, "c": 8.08, "alpha": 89.12, "beta": 89.38, "gamma": 85.67}, "sites": [["Ag", "2i", 0.034, 0.5031, 0.2503], ["Ag", "2i", 0.4647, 0.0123, 0.7502], ["Cu", "1a", 0, 0, 0], ["Cu", "1b", 0, 0, 0.5], ["Cu", "1e", 0.5, 0.5, 0], ["Cu", "1h", 0.5, 0.5, 0.5], ["F", "2i", 0.0261, 0.9229, 0.7277], ["F", "2i", 0.1867, 0.2674, 0.9644], ["F", "2i", 0.2336, 0.3126, 0.5357], ["F", "2i", 0.2858, 0.7868, 0.4519], ["F", "2i", 0.2922, 0.7917, 0.044], ["F", "2i", 0.4938, 0.4202, 0.2279]], "relaxed_in": "r²SCAN", "starting_structure": "a calculated one from the Materials Project"}, "ground_state": {"method": "r²SCAN", "program": "dft", "energy_above_hull_meV_per_atom": 0, "magnetic_order": "antiferromagnetic"}, "notes_on_the_results": {"notes": ["Every transition is moved up by 2.37 eV, which makes the least direct gap 3.78 eV, as in HSE06. That is also its band gap.", "The transition across r²SCAN's least direct gap is weak: its Kane energy 2|p|²/m is 0.13 eV, as a mean over polarisations. No transition at that point up to 3.0 eV higher has a mean Kane energy of 1 eV. But absorption is strong just above that gap, so the transition across the least direct gap doesn't describe the edge.", "Some polarisation reaches 1 per μm at 3.78 eV, and at 3.87 eV all of them do, a spread of 0.09 eV. The first polarisation lies along c and the last at 47° from b, 89° apart.", "Up to 11 eV, the mean ε₂, smoothed, has peaks of 5.8 at 3.9 eV, 0.83 at 5.5 eV and 1.5 at 8.8 eV.", "The shift exceeds the gap that it corrects, so the strength of the absorption near the edge is uncertain. Where that absorption is strong, the index is uncertain too, even at long wavelengths. In a magnet one shift for all transitions is crude, and those within an ion's own shell, which colour many such crystals, are missing.", "The remaining notes are on the crystal's structure and ground state.", "Without a U, the gap in r²SCAN of a compound with moments on an open d shell can be several times too narrow."]}, "run_times": {"this_property": ["HSE06 single point with band energies (40 atoms, 16 k-points, bands at 3 k-points, spin-polarised): 12 min on 32 vCPUs (AMD EPYC).", "r²SCAN single point with independent-particle optics, 2 runs (40 atoms, 90 k-points, spin-polarised): 88 s (1 k-point for the optics, 50 empty bands) and 57 min (111 empty bands) on 16 vCPUs (AMD EPYC).", "Together these used 22 vCPU-hours."]}}